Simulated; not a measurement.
{"property": "adsorption energy", "adsorbate": "SiMe3Cl", "adsorbate_name": "chlorotrimethylsilane", "adsorbate_formula": "C3H9ClSi", "surface": "Ru(0001), with a quarter layer of O in hcp hollows (2×2)", "series": ["Adsorption of trimethylsilyl compounds, Me3SiX, on Ru(0001), with a quarter layer of O in hcp hollows (2×2), changing the group X", "Adsorption of the methylchlorosilanes on Ru(0001), with a quarter layer of O in hcp hollows (2×2), changing the number of Cl", "Adsorption of SiMe3Cl on metals with adsorbed O, changing the metal, with its usual cover of O", "Adsorption of SiMe3Cl on the metals, nitrides and oxides that meet in selective deposition, changing the surface", "Adsorption of SiMe3Cl on Ru(0001), changing how the surface is ended"], "definition": "The energy of the slab with one adsorbate, less those of the relaxed clean slab and the free adsorbate, so that a negative one means binding. It has no zero-point, thermal or spin–orbit term.", "method": "Plane-wave PAW DFT, with a dipole correction and Gaussian smearing of 0.2 eV, extrapolated to none. r²SCAN+rVV10 relaxed the slabs at a cutoff of 570 eV with a shifted 2×2 mesh, and their energies are single points with a shifted 3×3 mesh. rev-vdW-DF2 and vdW-DF2 each relaxed the lowest structure and its references again, with no search of its own (so a looser form may be lower in it) and with the slab scaled to its own lattice, at 510 eV (570 for vdW-DF2). The free adsorbate is in a box, at Γ with 0.01 eV of smearing, relaxed from a conformer that the learned potential OrbMol chose. The DFT code's cutoffs are the middle of a smooth edge, and its single points have its search for lower electronic states. The slab's runs have no spin.", "slab": "The slab was cut from the bulk crystal, with 4 atomic layers. The lowest 2 are held at the bulk's places. Its cell has 64 Ru and 4 O, and one adsorbate on one side, which is 0.99 per nm².", "search": "The learned potential PET-MAD with D3 and another learned potential proposed poses from 240 starts and 48 further moves. DFT took a few steps in 13 trials, and went on to relax 8. The search was for the whole molecule, and didn't look for its reactions, whose products may lie much lower. Starts were put in contact, so a barrier may lie between the gas and a structure here.", "known_errors": "This sort of face wasn't checked against measurements. On others r²SCAN+rVV10 mostly bound small adsorbates too strongly, with mean errors of 23% for atoms, radicals and CO on bare metals, 31% for other molecules there and 41% on bare conducting compounds. Against the RPA on its own structures, on Cu, Ru, Mo and TiN, r²SCAN+rVV10 bound molecules more strongly by 0.42 eV on average (44%, in 38 cases), and atoms and radicals by 0.45 eV (12%, in 17). rev-vdW-DF2 did so by 21% and 13%. In 70 random cases, two searches that were at least as thorough as this one differed by over 0.05 eV in five (by up to 1.2 eV, or about 50%), and in a sixth only one of them found a minimum with the molecule whole. So a lower structure is missed in a few per cent or more. In 25 cases, 1.3 to 2 times the area moved the energy by 0.02 eV on average (1%), and 0.19 at most. On ten metallic faces two more held layers moved CO's and O's energies by 0.06 eV on average (2%), and by 0.13 at most.", "adsorption_energy_eV": {"r²SCAN+rVV10": -1.0, "rev-vdW-DF2": -0.83, "vdW-DF2": -0.65}, "agreement": "The 3 functionals agree on the sign. They span 0.35 eV, or 35% of r²SCAN+rVV10's value.", "lower_product_from_another_start": {"about": "So in r²SCAN+rVV10 the whole adsorbate is at best metastable. The barrier to this wasn't calculated and may be high, and other products may lie lower.", "binding": "It is split into C3H9Si (bonded to the surface's O) and Cl (bonded to the surface's Ru). Within the adsorbate 1 Si–Cl bond opened. Within the slab 1 Ru–O bond opened and 1 Ru–O bond formed.", "energy_from_the_same_zero_eV": {"r²SCAN+rVV10": -2.12, "rev-vdW-DF2": -1.89, "vdW-DF2": -1.51}}, "log10_of_the_desorption_rate_per_s": {"about": "Only an estimate, which takes the binding energy for the barrier. Its prefactor of 1e16 per second is assumed, and could be off by two or three powers of ten. Each 0.1 eV of error in the energy is about another, and r²SCAN+rVV10 mostly binds too strongly, so the true rate is probably higher, and may lie outside the range. A reaction may come first.", "150 °C": {"r²SCAN+rVV10": 4, "range_over_the_functionals": [4, 8]}, "300 °C": {"r²SCAN+rVV10": 7, "range_over_the_functionals": [7, 10]}}, "in_r²SCAN+rVV10": {"geometry": {"about": "A bond here is a distance within 0.4 Å of the sum of two covalent radii, or 0.3 Å with H.", "binding": "Its Cl is bonded to 1 Ru of the surface.", "bonds_to_the_surface": {"adsorbate Cl (which had bonds to 1 Si) to surface Ru": {"ang": [2.54], "bond_index_ICOBI": [0.22]}}, "height_of_its_lowest_Cl_over_the_outermost_O_ang": 1.35, "its_most_changed_bonds_free_and_adsorbed_ang": {"Si–Cl": [[2.081, 2.148]]}, "largest_move_in_the_slab_but_for_H_ang": {"Ru": 0.05}, "shortest_distance_to_its_periodic_images_ang": 5.92}, "parts_of_the_energy_eV": {"straining_the_slab": 0.03, "straining_the_adsorbate": 0.09, "between_its_periodic_images_without_the_slab": 0.0, "joining_the_two_in_those_shapes": -1.12}, "rVV10's_term_within_the_whole_eV": -0.49, "bader_charges_e": {"net_on_the_adsorbate's_atoms": 0.07, "at_its_closest_bonds_before_and_after": {"adsorbate Cl (which had bonds to 1 Si)": [-0.81, -0.74], "surface Ru": [-0.01, 0.07]}}, "dipole_of_the_free_adsorbate_debye": 2.26, "work_function_clean_and_covered_eV": [5.29, 4.06], "d_band_centre_of_the_clean_site_from_the_fermi_level_eV": {"Ru": -1.64}, "other_relaxed_structures": [{"binding": "Its Cl is bonded to 1 Ru of the surface.", "closest_bonds": ["adsorbate Cl (which had bonds to 1 Si) to surface Ru, 2.57 Å"], "energy_from_the_same_zero_eV": -0.97}, {"binding": "1 of its H is bonded to 1 Ru of the surface.", "closest_bonds": ["adsorbate H (which had bonds to 1 C) to surface Ru, 2.06 Å"], "energy_from_the_same_zero_eV": -0.76}], "structure": {"about": "In Å, from the slab's nearest atom, with z along the outward normal.", "cell_ang": [[10.788, 0.0, 0.0], [-5.394, 9.343, 0.0], [0.0, 0.0, 28.0]], "adsorbate": ["Si -1.61 0.91 2.88", "C 0.02 1.77 2.74", "H 0.62 1.56 3.63", "H 0.59 1.44 1.87", "H -0.11 2.86 2.68", "C -1.55 -0.93 2.71", "H -1.10 -1.36 3.62", "H -2.56 -1.35 2.61", "H -0.95 -1.25 1.86", "C -2.53 1.43 4.40", "H -3.53 0.99 4.43", "H -1.99 1.11 5.29", "H -2.64 2.52 4.45", "Cl -2.91 1.68 1.35"], "nearest_atoms_of_the_slab": ["O 0.00 0.00 0.00", "Ru -2.69 1.55 -1.18", "Ru -1.42 -0.83 -1.14", "Ru 0.01 1.65 -1.14", "O -2.69 4.67 0.00", "O -5.39 0.00 0.00", "Ru -4.13 3.86 -1.14", "Ru -5.41 1.64 -1.14", "Ru -1.26 3.86 -1.13", "Ru -3.97 -0.84 -1.13", "Ru 0.00 -3.11 -1.23", "Ru 2.69 1.56 -1.23", "Ru 1.43 -0.83 -1.13", "Ru -2.70 -3.03 -1.13"]}}, "as_the_other_functionals_relaxed_it": {"rev-vdW-DF2": {"lattice_longer_by_percent": 0.5, "bond_from_its_Cl_to_Ru_ang": 2.55}, "vdW-DF2": {"lattice_longer_by_percent": 3.6, "bond_from_its_Cl_to_Ru_ang": 2.79}}, "orbital_levels_from_the_vacuum_eV": {"about": "An empty level within 1.2 eV of the vacuum is left out.", "r²SCAN+rVV10": {"free_adsorbate": {"highest_filled": -7.3}}}, "runs_below": "They are those on the slab with its adsorbate, and any that ran out of memory. The references' had like inputs, and are left out with their warnings. The first steps were stopped after six on purpose, which the DFT code can call a failure.", "run_times": ["relaxations with a learned potential, and not DFT (82 atoms): 26 s on one shared H100.", "search for poses with the learned potential PET-MAD-S 1.6.0 and D3 (82 atoms): 846 s on 16 vCPUs (AMD EPYC).", "r²SCAN+rVV10 first steps from several poses in the DFT code, 4 runs (82 atoms): 429 to 722 s each on 8 vCPUs (AMD EPYC).", "r²SCAN+rVV10 relaxation, 8 runs (82 atoms): 71 to 699 s each on 8 vCPUs (AMD EPYC).", "r²SCAN+rVV10 single point, 5 runs (82 atoms): 290 to 767 s each on 8 vCPUs (AMD EPYC).", "rev-vdW-DF2 relaxation, 2 runs (82 atoms): 296 to 395 s each on 8 vCPUs (AMD EPYC).", "rev-vdW-DF2 single point, 2 runs (82 atoms): 85 s each on 8 vCPUs (AMD EPYC).", "vdW-DF2 relaxation, 2 runs (82 atoms): 204 to 284 s each on 8 vCPUs (AMD EPYC).", "vdW-DF2 single point, 2 runs (82 atoms): 121 to 124 s each on 8 vCPUs (AMD EPYC)."]}